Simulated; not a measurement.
{"formula": "Li8TaNb7O24", "space_group": "R3", "property": "core-level binding energy in X-ray photoemission", "of": {"line": "Ta 4f7/2"}, "method": {"name": "HSE06 without the valence electrons' spin–orbit coupling, with a core electron taken out of one atom in a supercell of 80 atoms, and the valence electrons relaxed (ΔSCF)", "program": "dft", "known_error": "In our tests without moments, this calculation in HSE06 put 15 measured lines of elements past Ti too low by 0.4 to 2.8 eV, so only differences between one element's crystals should be set against measurements."}, "notes": ["The hole leaves the supercell charged. The DFT code adds 0.45 eV for its periodic images, with the electrons' permittivity of 4.7 to 4.9 that it gives in r²SCAN.", "Counted from the valence band's top, an energy tells as much of that top as of the atom's charge, and a spectrum that is counted from the Fermi level would lie higher.", "By the DFT code's own estimate, its PAW data for the atom with the hole could move these energies by up to 0.25 eV.", "The energies are the calculation's own, with no measured line to set their scale. In the supercell, the DFT code's search for a lower state of the electrons was off. Satellites, vibrations and surfaces are left out.", "The remaining notes are on the crystal's structure and ground state.", "In a wide-gap oxide of Ti, V, Nb, Ta, Mo or W, the gap in r²SCAN is typically 0 to 15% below the measured edge of absorption, by our tests."], "values": {"binding_energy_from_the_valence_band_top_eV": 22.26, "counted_from": "the valence band's top"}, "structure": {"cell": {"a": 10.274, "c": 13.874}, "sites": [["Li", "3a", 0, 0, 0], ["Li", "3a", 0, 0, 0.4978], ["Li", "9b", 0.0001, 0.4999, 0.4984], ["Li", "9b", 0.1666, 0.8326, 0.3323], ["Ta", "3a", 0, 0, 0.7836], ["Nb", "3a", 0, 0, 0.2802], ["Nb", "9b", 0.0021, 0.5017, 0.281], ["Nb", "9b", 0.1666, 0.8334, 0.1135], ["O", "9b", 0.0222, 0.1717, 0.2171], ["O", "9b", 0.022, 0.3508, 0.7168], ["O", "9b", 0.0225, 0.6721, 0.2174], ["O", "9b", 0.0237, 0.8515, 0.7173], ["O", "9b", 0.1494, 0.4777, 0.217], ["O", "9b", 0.1497, 0.6719, 0.7173], ["O", "9b", 0.1616, 0.0185, 0.8834], ["O", "9b", 0.1615, 0.1445, 0.3839]], "relaxed_in": "r²SCAN", "starting_structure": "an ordered model of a disordered alloy, made by putting other elements into a structure from the Materials Project or the Crystallography Open Database and relaxing it with the learned potential PET-OMat"}, "ground_state": {"method": "r²SCAN", "program": "dft", "energy_above_hull_meV_per_atom": 0, "magnetic_order": "none"}, "notes_on_the_results": {"notes": ["The same calculation in plain r²SCAN gives 23.37 eV. Part of that difference is the core's own, and alike in all of the element's crystals."]}, "run_times": {"this_property": ["HSE06 single point (40 atoms, 18 k-points): 55 s on 16 vCPUs (AMD EPYC).", "r²SCAN DFPT permittivity and Born charges with their ground state (40 atoms, 3×3×3 k-mesh, further k-points of its own for the field's response): 30 s on 16 vCPUs (AMD EPYC).", "pydefect, image-charge correction: 2 s on 4 vCPUs (Intel Xeon).", "HSE06 ΔSCF core-level binding energy from a ground state and a spin-polarised core-hole run (80 atoms, 9 k-points): 26 min on 16 vCPUs (AMD EPYC).", "r²SCAN single point (40 atoms, 18 k-points): 28 s on 4 vCPUs (AMD EPYC).", "r²SCAN ΔSCF core-level binding energy from a ground state and a spin-polarised core-hole run (80 atoms, 9 k-points): 61 s on 16 vCPUs (AMD EPYC).", "Together these used 7.6 vCPU-hours."]}}